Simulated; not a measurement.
{"capacitor": "A film of polar (Pca2₁) ZrO₂ (001), 8 cation planes thick, at the polar bulk's lattice, between W(110) electrodes, with 1 O added for each outermost cation at the top face", "model": "It's a periodic stack at 0 K, which starts as one domain with abrupt, coherent interfaces, though the search may move their outermost anions. One slab of the electrode joins the film's top to the next image's bottom, which shorts the capacitor. The cell's area is 80.0 Å², each plane has 6 of the film's cations, and the electrodes are strained onto it. Unless a change is named, the film starts stoichiometric, with each face ending in half of a plane of O, one for each outermost cation. Polarisation is counted from the cubic fluorite's, with every O kept between its two planes of cations.", "method": "Plane-wave PAW DFT in VASP 6.6.1 at 520 eV, with 2 irreducible k-points, Gaussian smearing of 0.15 eV and no spin. For each face the learned potential PET-MAD proposed structures, from a basin-hopping search of the registry and the outermost atoms' places, at one orientation of the electrode. Where it found several low ones, they were ranked by three DFT steps each, in a film of 6 cation planes whose middle was held as in the bulk. The whole stack's atoms and its third cell vector were then relaxed in r²SCAN+rVV10, with PET-MAD proposing the steps. Every other method is a single point on that structure. A barrier is the distance from the Fermi level to the film's band edge, extrapolated to its outermost cations along the straight line of the electrostatic potential at its middle's atoms, whose slope is the field. In a polar (001) fluorite that line is fitted with a tail from each face, which falls to 31% a plane, so its field is the one that the middle would have without the faces' distortions. r²SCAN+rVV10's edges are those of a crystal that repeats the film's middle, on a Γ-centred mesh and without spin–orbit coupling. Each other method's edges are those, moved by its difference from r²SCAN+rVV10 in the bulk. r²SCAN+rVV10, PBEsol, LDA and RPBE, whose gaps are too small, are each self-consistent in the whole stack, as is TASK, whose gap is wider. The values with HSE06's edges keep r²SCAN+rVV10's potential and Fermi level in the stack. The polarisation is the Berry phase of the crystal that repeats the middle, and the displacement field adds the electrons' response to the film's field, by PBEsol's optical permittivity. A layer's offset is null where it lacks a fifth or more of the bulk's anions. A contact is a pair within 1.2 times the sum of its covalent radii, and isn't a bond where anions lie between two metals.", "known_errors": "These ideal interfaces miss our marks against measured ones, which are rough, oxidised and full of defects. Our 52 barriers with HSE06's edges are a mean of 0.6 eV (28%) off, counting three that we couldn't calculate as wholly wrong, and their changes between electrodes 0.47 eV (94%), with 71% of signs right. In GaN the Fermi level always came out too near the valence band, by up to 1.2 eV. In our own tests, HSE06 in the whole stack differed from its edges alone by a mean of 0.15 eV, and by up to 0.7 (25%). An electrode twice as thick moved two stacks' barriers by up to 0.07 eV (3%), and Quantum ESPRESSO matched VASP's PBEsol barriers to a mean of 0.01 eV (under 1%). The barriers' changes on switching also miss our mark. Eight are a mean of 0.7 eV (130%) from measured ones, which is worse than guessing no change. SrRuO₃'s screening length on BaTiO₃ is 2.1 and 3.4 times two measured ones. An electrode twice as thick moved two stacks' changes by 0.05 eV (14 and 10%). The four built-in voltages that we checked against measurements were a mean of 1.3 V (about 190%) off, and two had the wrong sign. These energies have no measured values to be checked against. Faces of nearly the same energy can have very different barriers, and the search can miss a lower one. Between HfO₂, Hf₀.₅Zr₀.₅O₂ and ZrO₂ on one electrode, beyond the usual shift between those films, 30% of the barriers differed by over 0.25 eV (14% of their mean), and the worst by 2.5 eV, which can reverse the change on switching. So such a difference may come from the face that was found, and not from the film or electrode.", "the_film's_bulk": {"lattice": "stress-free", "atoms_in_its_cell": 12, "that_cell's_r²SCAN+rVV10_edges_A": [5.269, 5.059, 5.081], "angles_deg": [90.0, 90.0, 90.0], "gaps_eV": {"r²SCAN+rVV10": 4.39, "PBEsol": 3.83, "LDA": 3.79, "RPBE": 3.93, "TASK": 5.1, "HSE06": 5.53}, "the_polar_phase's_r²SCAN+rVV10_polarisation_across_the_film_uC_per_cm2": 54.3, "its_PBEsol_optical_permittivity": 5.43}, "the_electrodes": {"crystal": "bcc W", "face": "W(110)", "r²SCAN+rVV10_bulk_a_b_c_A": [3.153, 3.153, 3.153], "principal_strains_to_fit_the_film_percent": [2.6, 0.8], "atomic_planes": 5, "atoms_in_its_first_plane": {"W": 11}}, "on_switching": {"about": "Each polarity has its own lowest interfaces, so these include any change in their bonding or registry, which a real electrode may not follow. The effective screening length is ε₀ times the barrier's change over the displacement field's, and is negative where that bonding outweighs the imperfect screening.", "the_bottom_electrode": {"electron_barrier_with_the_polarisation_pointing_away_less_towards_it_eV": {"the_methods_agree_in_sign": "yes"}}, "the_top_electrode": {"electron_barrier_with_the_polarisation_pointing_away_less_towards_it_eV": {"the_methods_agree_in_sign": "yes"}}, "built-in_voltage_as_the_top's_electron_barrier_less_the_bottom's_interpolated_to_no_displacement_field_V": {"the_methods_agree_in_sign": "yes"}, "mean_of_the_two_electron_barriers_upwards_less_downwards_eV": {"r²SCAN+rVV10": -0.53, "PBEsol": -0.45, "LDA": -0.45, "RPBE": -0.46, "TASK": -0.61, "the_methods_agree_in_sign": "yes"}, "energy_polarised_upwards_less_downwards_J_per_m2": {"r²SCAN+rVV10": -0.06, "PBEsol": -0.05, "LDA": -0.1, "RPBE": 0.06, "the_methods_agree_in_sign": "no", "PBEsol_on_a_finer_k-mesh": -0.04}, "r²SCAN+rVV10_voltage_on_the_top_electrode_that_would_make_both_equally_stable_to_first_order_V": 0.06}, "what_the_change_does": {"about": "These are against the same capacitor with no change. The changed face was searched afresh, so they include any change in its reconstruction or registry, which can outweigh a small change's own effect. The O comes from O₂ at 0 K, with no zero-point energy or correction of the molecule's binding.", "without_the_change": "It stays polar, with 105% of the bulk's polarisation across its middle.", "polarised_upwards": {"outcome": "It stays polar, with 93% of the bulk's polarisation across its middle.", "shift_of_the_top's_electron_barrier_eV": {"r²SCAN+rVV10": -0.63, "PBEsol": -0.56, "LDA": -0.54, "RPBE": -0.58, "TASK": -0.66, "the_methods_agree_in_sign": "yes"}, "energy_of_the_change_eV_for_each_atom_added": {"r²SCAN+rVV10": -4.13, "PBEsol": -3.87, "LDA": -4.37, "RPBE": -3.22, "the_methods_agree_in_sign": "yes", "PBEsol_on_a_finer_k-mesh": -3.85}}, "polarised_downwards": {"outcome": "It stays polar, with 99% of the bulk's polarisation across its middle.", "shift_of_the_top's_electron_barrier_eV": {"r²SCAN+rVV10": 0.34, "PBEsol": 0.28, "LDA": 0.3, "RPBE": 0.28, "TASK": 0.44, "the_methods_agree_in_sign": "yes"}, "energy_of_the_change_eV_for_each_atom_added": {"r²SCAN+rVV10": -4.08, "PBEsol": -3.82, "LDA": -4.29, "RPBE": -3.27, "the_methods_agree_in_sign": "yes", "PBEsol_on_a_finer_k-mesh": -3.82}}}, "polarised_upwards": {"outcome": "It stays polar, with 93% of the bulk's polarisation across its middle.", "between_the_outermost_cation_planes_A": 17.79, "barriers_at_the_bottom_and_top_eV": {"HSE06's edges on r²SCAN+rVV10's line-up": {"for_electrons": [1.93, 1.7], "for_holes": [3.62, 3.85]}, "r²SCAN+rVV10": {"for_electrons": [1.52, 1.29], "for_holes": [2.89, 3.12]}, "PBEsol": {"for_electrons": [1.28, 1.09], "for_holes": [2.56, 2.76]}, "LDA": {"for_electrons": [1.24, 1.05], "for_holes": [2.56, 2.75]}, "RPBE": {"for_electrons": [1.33, 1.13], "for_holes": [2.61, 2.81]}, "TASK": {"for_electrons": [1.81, 1.6], "for_holes": [3.31, 3.52]}, "PBEsol_on_a_finer_k-mesh": {"for_electrons": [1.27, 1.07], "for_holes": [2.57, 2.77]}}, "r²SCAN+rVV10_in_the_middle": {"upward_polarisation_of_its_structure_at_no_field_uC_per_cm2": 50.6, "upward_displacement_field_uC_per_cm2": 50.0, "strain_across_the_film_percent": 0.1}, "r²SCAN+rVV10_cation_planes_from_the_bottom": {"height_A": [0.0, 2.51, 5.07, 7.61, 10.15, 12.7, 15.24, 17.79], "cations'_offset_above_their_layer's_anions_A": [null, 0.25, 0.27, 0.27, 0.27, 0.27, 0.26, 0.26], "that_offset_in_the_bulk_A": [0.29, 0.29, 0.29, 0.29, 0.29, 0.29, 0.29, 0.29], "states_at_the_Fermi_level_per_eV_and_cation": [0.088, 0.0059, 0.00031, 2.4e-05, 2e-05, 0.0002, 0.0027, 0.052], "cations'_mean_Bader_charge_e": [2.45, 2.68, 2.68, 2.68, 2.68, 2.68, 2.68, 2.58]}, "r²SCAN+rVV10_interfaces": {"bottom": {"outermost_cations_to_the_electrode's_first_plane_A": 2.78, "that_plane's_buckling_A": 0.23, "outermost_non-metals'_heights_beyond_those_cations_A": {"O": [1.16, 1.18, 1.21, 1.25, 1.35, 1.38]}, "contacts_from_the_film_to_the_electrode": [{"pair": "O–W", "per_nm2": 17.5, "shortest_and_mean_A": [2.04, 2.16]}, {"pair": "Zr–W", "per_nm2": 28.8, "shortest_and_mean_A": [2.98, 3.44]}], "Bader_charge_of_the_electrode's_nearer_half_e_per_nm2": 3.06, "outermost_non-metals'_mean_Bader_charges_e": {"O": -1.26}, "search": "PET-MAD relaxed 192 structures, and DFT tried 4. In J/m² over the chosen one they had 0.00, 0.00, 0.13, 0.08 in r²SCAN+rVV10, roughly, and 0.00, 0.00, 0.08, 0.11 on PET-MAD."}, "top": {"outermost_cations_to_the_electrode's_first_plane_A": 2.74, "that_plane's_buckling_A": 0.5, "outermost_non-metals'_heights_beyond_those_cations_A": {"O": [0.46, 0.67, 0.67, 0.86, 1.05, 1.06, 1.13, 1.14, 1.24, 1.27, 1.34, 1.37]}, "contacts_from_the_film_to_the_electrode": [{"pair": "O–W", "per_nm2": 28.8, "shortest_and_mean_A": [2.03, 2.16]}, {"pair": "Zr–W", "per_nm2": 30.0, "shortest_and_mean_A": [2.98, 3.45]}], "Bader_charge_of_the_electrode's_nearer_half_e_per_nm2": 7.31, "outermost_non-metals'_mean_Bader_charges_e": {"O": -1.25}, "search": "PET-MAD relaxed 192 structures, and DFT tried 4. In J/m² over the chosen one they had 0.10, 0.00, 0.12, 0.12 in r²SCAN+rVV10, roughly, and -0.00, 0.00, 0.06, 0.19 on PET-MAD."}}, "r²SCAN+rVV10_structure": {"formula": "O102Zr48W55", "cell_A": [[5.269, 0.0, 0.0], [0.0, 15.177, 0.0], [-0.182, -1.274, 32.064]], "only_these_atoms_are_printed": "those from 0.7 Å inside the outermost cations' planes to 3.7 Å outside", "atoms_x_y_z_A": "W 3.25 8.30 -2.91; W 0.46 9.82 -2.88; W 4.44 0.22 -2.83; W 3.72 5.73 -2.82; W 1.38 4.43 -2.77; W 2.11 14.03 -2.76; W 1.53 1.56 -2.75; W 0.81 7.03 -2.74; W 4.10 2.80 -2.71; W 2.89 11.03 -2.69; W 5.15 12.36 -2.68; O 0.65 3.12 -1.38; O 3.25 4.22 -1.35; O 3.57 14.33 -1.25; O 0.59 8.55 -1.21; O 3.16 9.44 -1.18; O 0.83 13.45 -1.16; Zr 5.02 5.05 -0.03; Zr 2.36 7.75 -0.03; Zr 2.43 2.57 0.00; Zr 2.50 12.72 0.00; Zr 4.99 10.09 0.02; Zr 5.14 15.08 0.05; Zr 0.05 2.57 17.72; Zr 0.06 12.72 17.75; Zr 0.27 7.78 17.79; Zr 2.73 4.85 17.80; Zr 2.85 10.08 17.82; Zr 2.67 15.09 17.85; O 1.85 11.80 18.25; O 4.37 0.88 18.46; O 4.62 10.97 18.46; O 1.79 6.54 18.65; O 1.66 1.53 18.83; O 0.96 4.12 18.85; O 3.61 3.27 18.92; O 3.55 13.45 18.93; O 3.96 8.39 19.02; O 1.39 9.13 19.06; O 4.28 5.84 19.13; O 0.99 14.10 19.16; W 2.07 12.53 20.27; W 0.83 5.65 20.33; W 4.08 1.72 20.41; W 3.06 7.12 20.44; W 1.11 2.89 20.53; W 4.80 11.23 20.56; W 4.48 14.17 20.58; W 3.63 4.45 20.64; W 0.06 8.63 20.66; W 1.53 0.29 20.66; W 2.42 9.93 20.77"}}, "polarised_downwards": {"outcome": "It stays polar, with 99% of the bulk's polarisation across its middle.", "between_the_outermost_cation_planes_A": 17.72, "barriers_at_the_bottom_and_top_eV": {"HSE06's edges on r²SCAN+rVV10's line-up": {"for_electrons": [2.36, 2.34], "for_holes": [3.19, 3.21]}, "r²SCAN+rVV10": {"for_electrons": [1.95, 1.93], "for_holes": [2.47, 2.49]}, "PBEsol": {"for_electrons": [1.66, 1.6], "for_holes": [2.19, 2.24]}, "LDA": {"for_electrons": [1.61, 1.58], "for_holes": [2.2, 2.23]}, "RPBE": {"for_electrons": [1.73, 1.65], "for_holes": [2.22, 2.29]}, "TASK": {"for_electrons": [2.29, 2.33], "for_holes": [2.83, 2.79]}, "PBEsol_on_a_finer_k-mesh": {"for_electrons": [1.68, 1.59], "for_holes": [2.17, 2.25]}}, "upward_field_in_the_film_MV_per_cm": {"r²SCAN+rVV10": -0.1, "PBEsol": -0.3, "LDA": -0.1, "RPBE": -0.4, "TASK": 0.2}, "r²SCAN+rVV10_in_the_middle": {"upward_polarisation_of_its_structure_at_no_field_uC_per_cm2": -53.7, "upward_displacement_field_uC_per_cm2": -53.8, "strain_across_the_film_percent": -0.1}, "r²SCAN+rVV10_cation_planes_from_the_bottom": {"height_A": [0.0, 2.5, 5.03, 7.56, 10.11, 12.64, 15.2, 17.72], "cations'_offset_above_their_layer's_anions_A": [null, -0.3, -0.3, -0.29, -0.29, -0.28, -0.27, -0.27], "that_offset_in_the_bulk_A": [-0.29, -0.29, -0.29, -0.29, -0.29, -0.29, -0.29, -0.29], "states_at_the_Fermi_level_per_eV_and_cation": [0.2, 0.0082, 0.00056, 4.4e-05, 1.2e-05, 0.00014, 0.0018, 0.034], "cations'_mean_Bader_charge_e": [2.3, 2.67, 2.68, 2.68, 2.68, 2.68, 2.68, 2.67]}, "r²SCAN+rVV10_interfaces": {"bottom": {"outermost_cations_to_the_electrode's_first_plane_A": 2.57, "that_plane's_buckling_A": 0.35, "outermost_non-metals'_heights_beyond_those_cations_A": {"O": [0.34, 0.38, 0.45, 0.5, 0.55, 0.95]}, "contacts_from_the_film_to_the_electrode": [{"pair": "O–W", "per_nm2": 8.8, "shortest_and_mean_A": [1.99, 2.07]}, {"pair": "Zr–W", "per_nm2": 28.8, "shortest_and_mean_A": [2.84, 3.26]}], "Bader_charge_of_the_electrode's_nearer_half_e_per_nm2": 0.08, "outermost_non-metals'_mean_Bader_charges_e": {"O": -1.26}, "search": "PET-MAD relaxed 192 structures, and DFT tried 4. In J/m² over the chosen one they had 0.00, 0.00, 0.11, 0.10 in r²SCAN+rVV10, roughly, and 0.00, 0.08, 0.10, 0.11 on PET-MAD."}, "top": {"outermost_cations_to_the_electrode's_first_plane_A": 3.08, "that_plane's_buckling_A": 0.29, "outermost_non-metals'_heights_beyond_those_cations_A": {"O": [1.19, 1.3, 1.36, 1.38, 1.42, 1.45, 1.48, 1.67, 1.68, 1.78, 1.81, 1.86]}, "contacts_from_the_film_to_the_electrode": [{"pair": "O–W", "per_nm2": 32.5, "shortest_and_mean_A": [1.95, 2.1]}, {"pair": "Zr–W", "per_nm2": 21.3, "shortest_and_mean_A": [3.17, 3.56]}], "Bader_charge_of_the_electrode's_nearer_half_e_per_nm2": 9.78, "outermost_non-metals'_mean_Bader_charges_e": {"O": -1.19}, "search": "Of 192 structures relaxed on PET-MAD, no other was distinct and low enough to try in DFT."}}, "r²SCAN+rVV10_structure": {"formula": "O102Zr48W55", "cell_A": [[5.269, 0.0, 0.0], [0.0, 15.177, 0.0], [-2.5, 2.355, 32.144]], "only_these_atoms_are_printed": "those from 0.7 Å inside the outermost cations' planes to 3.7 Å outside", "atoms_x_y_z_A": "W 5.00 12.06 -2.76; W 2.67 10.71 -2.74; W 0.80 6.56 -2.61; W 1.61 1.03 -2.61; W 3.74 5.20 -2.60; W 1.19 3.78 -2.59; W 3.94 2.40 -2.59; W 2.05 13.41 -2.49; W 4.55 14.87 -2.44; W 0.36 9.41 -2.43; W 3.14 7.91 -2.41; O 3.78 3.80 -0.95; O 1.12 3.88 -0.55; O 1.93 13.38 -0.50; O 4.51 14.57 -0.45; O 0.50 9.40 -0.38; O 3.14 8.14 -0.34; Zr 2.44 5.31 -0.07; Zr 5.17 2.39 -0.02; Zr 5.11 7.49 -0.01; Zr 2.56 0.09 0.02; Zr 2.49 10.05 0.03; Zr 5.25 12.70 0.04; Zr 0.10 5.19 17.63; Zr 2.74 7.42 17.64; Zr 0.15 10.17 17.72; Zr 2.83 2.42 17.72; Zr 2.75 12.62 17.76; Zr 0.25 0.04 17.85; O 4.08 6.29 18.91; O 1.47 6.26 19.02; O 4.62 1.70 19.09; O 1.97 0.90 19.10; O 1.30 13.58 19.14; O 4.31 11.82 19.17; O 1.77 11.05 19.20; O 2.49 8.49 19.39; O 0.28 4.13 19.40; O 4.13 14.40 19.50; O 5.22 9.01 19.53; O 2.72 3.48 19.58; W 2.35 14.57 20.63; W 1.21 7.53 20.69; W 5.25 13.06 20.69; W 1.60 4.92 20.71; W 4.45 3.23 20.75; W 3.03 11.51 20.79; W 4.79 0.64 20.88; W 4.00 6.16 20.89; W 0.66 10.36 20.91; W 3.65 8.86 20.91; W 2.06 2.00 20.92"}}, "run_times": ["r²SCAN+rVV10 relaxation of the film's bulk crystal in VASP (12 atoms): 608 s on 32 vCPUs (AMD EPYC).", "r²SCAN+rVV10, PBEsol, LDA, RPBE, TASK band edges of the film's bulk crystal in VASP (12 atoms): 92 s on 32 vCPUs (AMD EPYC).", "HSE06 band edges of the film's bulk crystal in VASP (12 atoms): 2,387 s on 32 vCPUs (AMD EPYC).", "r²SCAN+rVV10 Berry phases and PBEsol optical permittivity of the film's bulk crystal in VASP (12 atoms): 736 s on 32 vCPUs (AMD EPYC).", "r²SCAN+rVV10 relaxation of an electrode's bulk crystal in VASP (2 atoms): 181 s on 16 vCPUs (AMD EPYC).", "r²SCAN+rVV10 relaxation and single points of a molecule in VASP (2 atoms): 313 s on 16 vCPUs (AMD EPYC).", "search for an interface's structure with the learned potential PET-MAD, 4 runs (127 to 133 atoms): 561 to 892 s each on 32 vCPUs (AMD EPYC, Intel Xeon).", "first relaxation of a capacitor with the learned potential PET-MAD, 14 runs (163 to 205 atoms): 16 to 42 s each on 8 vCPUs (AMD EPYC, Intel Xeon).", "r²SCAN+rVV10 relaxation of a capacitor in VASP, with steps from PET-MAD, 14 runs (163 to 205 atoms): 1,893 to 5,402 s each on 32 vCPUs (AMD EPYC, Intel Xeon).", "r²SCAN+rVV10 single point of a capacitor in VASP, with Bader charges by critic2, 3 runs (199 to 205 atoms): 1,351 to 1,766 s each on 32 vCPUs (AMD EPYC).", "PBEsol, LDA, RPBE single points of a capacitor in VASP, 3 runs (199 to 205 atoms): 1,170 to 1,298 s each on 32 vCPUs (AMD EPYC, Intel Xeon).", "PBEsol single point of a capacitor in VASP, 3 runs (199 to 205 atoms): 1,374 to 1,662 s each on 32 vCPUs (AMD EPYC, Intel Xeon).", "r²SCAN+rVV10 single point of a capacitor with spin in VASP, 3 runs (199 to 205 atoms): 2,866 to 4,690 s each on 32 vCPUs (AMD EPYC, Intel Xeon).", "TASK single point of a capacitor in VASP, 3 runs (199 to 205 atoms): 1,086 to 2,051 s each on 32 vCPUs (AMD EPYC, Intel Xeon).", "r²SCAN+rVV10 band edges and Berry phase of a crystal that repeats the film's middle in VASP, 3 runs (12 atoms): 99 to 105 s each on 32 vCPUs (AMD EPYC)."]}